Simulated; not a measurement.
{"formula": "MnGe", "space_group": "P2_13", "property": "electric field gradients and quadrupole couplings", "method": {"name": "r²SCAN", "program": "dft", "known_error": "In our tests on 74 crystals, none a known magnet or with a U, 83 quadrupole couplings lay typically 10% from the measured ones, but small ones can be far off, and in four salts with nearly degenerate d orbitals Fe's Mössbauer splittings were mostly 1.6 to 3 times too large."}, "notes": ["The gradients are for atoms at rest. Vzz is the tensor's principal value of largest size. A coupling is the size of eQVzz/h, for the isotope's tabulated quadrupole moment Q (Stone, IAEA, INDC(NDS)-0833, 2021).", "The remaining notes are on the crystal's structure and ground state.", "A real form can lie above another if it is made at high pressure or temperature. DFT can also misrank two forms, as r²SCAN puts rutile above anatase, and hcp Co above bcc.", "A non-collinear magnetic order, of which none was calculated, may be lower.", "r²SCAN can give a metal moments that are too large, or that the real one lacks, and can choose the wrong order.", "r²SCAN's large moments on Mn made several metals' volumes over 5% too large in our tests."], "caution": "Some of these results are doubtful; see the notes after them.", "structure": {"cell": {"a": 4.855}, "sites": [["Mn", "4a", 0.3619, 0.3619, 0.3619], ["Ge", "4a", 0.6558, 0.6558, 0.6558]], "relaxed_in": "r²SCAN", "starting_structure": "a calculated one from the Materials Project"}, "values": {"sites": {"Mn": {"Vzz_1e21_V_per_m2": 1.43, "asymmetry": 0.48, "isotope": "55Mn", "quadrupole_coupling_size_MHz": 11.4, "highest_NQR_line_MHz": 3.28}, "Ge": {"Vzz_1e21_V_per_m2": -9.25, "asymmetry": 0.27, "isotope": "73Ge", "quadrupole_coupling_size_MHz": 43.8, "highest_NQR_line_MHz": 7.26}}}, "ground_state": {"method": "r²SCAN", "program": "dft", "energy_above_hull_meV_per_atom": 88, "magnetic_order": "antiferromagnetic"}, "notes_on_the_results": {"notes": ["By Löwdin's projections, Mn's d orbitals hold 5.78 electrons, and dxy + dx²−y² − (dxz + dyz)/2 − dz² is +0.08, with z along the axis of Vzz. These counts move charge from anions to cations, so they compare only between sites with like neighbours, and to about 0.03 electron. A positive imbalance makes Vzz more positive, but uneven p orbitals, which aren't counted, often outweigh it.", "At Ge, a coarser mesh of k-points may change the gradient by up to a quarter, or by 0.04 × 10²¹ V/m² where it is small.", "The gradients are those of the magnetic state, whose order, uneven filling of the orbitals or slight distortion can give a site a gradient or an asymmetry that the structure's symmetry forbids. Where it makes a site's atoms differ, the largest is given. Vzz runs from −1.42 to +1.43 at Mn and from −9.25 to −6.16 at Ge. An NQR line leaves out the hyperfine field of that order, which would split it.", "The remaining notes are on the crystal's structure and ground state.", "Another structure of this formula, one built by analogy with a form of NiGe, in space group P6_3/mmc, lies 57 meV per atom below the crystal.", "In its magnetic order, a distortion strains the crystal by up to 1.0% and shifts atoms by up to 0.04 Å, which is averaged out in the structure that is given."]}, "run_times": {"this_property": ["r²SCAN single point with electric field gradients, 2 runs (16 atoms, spin-polarised): 43 s (350 k-points) and 3.4 min (800 k-points) on 16 vCPUs.", "r²SCAN single point (16 atoms, 432 k-points, spin-polarised): 2.2 min on 16 vCPUs (Intel Xeon).", "Together these used 1.7 vCPU-hours."]}}